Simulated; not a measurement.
{"formula": "C6H16I2N2Pd", "space_group": "C2/c", "property": "electric field gradients and quadrupole couplings", "method": {"name": "r²SCAN+rVV10", "program": "dft", "known_error": "In our tests on 74 crystals, 83 quadrupole couplings of various elements lay typically 10% from the measured ones, and within 25% four times in five, though small ones can be far off."}, "notes": ["The gradients are for atoms at rest. Vzz is the tensor's principal value of largest size. A coupling is the size of eQVzz/h, for the isotope's tabulated quadrupole moment Q (Stone, IAEA, INDC(NDS)-0833, 2021). A site's number counts its element's sites in the structure's order.", "Spin–orbit coupling is left out, which can move the gradients at and beside I. In our tests it moved some heavy elements' by next to nothing, and Bi's in Bi₂Se₃ by over half.", "Our tests had no ²H, and no ¹⁴N in a molecule. Where water or a CH₃, NH₃ or NH₄ group turns, a measured coupling is an average, and can be far smaller."], "caution": "The crystal's structure or ground state is in some doubt; see the notes after the results.", "values": {"sites": {"N": {"Vzz_1e21_V_per_m2": -5.21, "asymmetry": 0.08, "isotope": "14N", "quadrupole_coupling_size_MHz": 2.57, "highest_NQR_line_MHz": 1.98}, "H1": {"Vzz_1e21_V_per_m2": 2.61, "asymmetry": 0.06, "isotope": "2H", "quadrupole_coupling_size_MHz": 0.18, "highest_NQR_line_MHz": 0.138}, "H2": {"Vzz_1e21_V_per_m2": 2.61, "asymmetry": 0.09, "isotope": "2H", "quadrupole_coupling_size_MHz": 0.18, "highest_NQR_line_MHz": 0.139}, "H3": {"Vzz_1e21_V_per_m2": 2.75, "asymmetry": 0.07, "isotope": "2H", "quadrupole_coupling_size_MHz": 0.19, "highest_NQR_line_MHz": 0.146}, "H4": {"Vzz_1e21_V_per_m2": 2.62, "asymmetry": 0.06, "isotope": "2H", "quadrupole_coupling_size_MHz": 0.181, "highest_NQR_line_MHz": 0.139}, "H5": {"Vzz_1e21_V_per_m2": 2.69, "asymmetry": 0.07, "isotope": "2H", "quadrupole_coupling_size_MHz": 0.186, "highest_NQR_line_MHz": 0.143}, "H6": {"Vzz_1e21_V_per_m2": 2.77, "asymmetry": 0.07, "isotope": "2H", "quadrupole_coupling_size_MHz": 0.191, "highest_NQR_line_MHz": 0.147}, "H7": {"Vzz_1e21_V_per_m2": 2.7, "asymmetry": 0.08, "isotope": "2H", "quadrupole_coupling_size_MHz": 0.187, "highest_NQR_line_MHz": 0.144}, "H8": {"Vzz_1e21_V_per_m2": 2.7, "asymmetry": 0.08, "isotope": "2H", "quadrupole_coupling_size_MHz": 0.187, "highest_NQR_line_MHz": 0.144}, "Pd": {"Vzz_1e21_V_per_m2": null}, "C1": {"Vzz_1e21_V_per_m2": 3.01, "asymmetry": 0.25}, "C2": {"Vzz_1e21_V_per_m2": 3.18, "asymmetry": 0.07}, "C3": {"Vzz_1e21_V_per_m2": 3.22, "asymmetry": 0.16}, "I": {"Vzz_1e21_V_per_m2": 57.9, "asymmetry": 0.2, "Vzz_axis": "towards a neighbouring Pd", "isotope": "127I", "quadrupole_coupling_size_MHz": 963, "highest_NQR_line_MHz": 287}}}, "structure": {"cell": {"a": 7.847, "b": 14.751, "c": 10.377, "beta": 106.82}, "sites": [["N", "8f", 0.1696, 0.0881, 0.3507], ["H", "8f", 0.0236, 0.1722, 0.1084], ["H", "8f", 0.0949, 0.3466, 0.661], ["H", "8f", 0.1027, 0.4669, 0.6848], ["H", "8f", 0.1431, 0.2311, 0.3409], ["H", "8f", 0.1306, 0.0692, 0.542], ["H", "8f", 0.171, 0.4796, 0.4783], ["H", "8f", 0.1854, 0.3603, 0.4597], ["H", "8f", 0.2267, 0.3945, 0.8153], ["Pd", "4e", 0, 0.9809, 0.25], ["C", "8f", 0.0573, 0.171, 0.3218], ["C", "8f", 0.1792, 0.4043, 0.7067], ["C", "8f", 0.2401, 0.0785, 0.4981], ["I", "8f", 0.2174, 0.1461, 0.8746]], "relaxed_in": "r²SCAN+rVV10", "starting_structure": "a measured one from the Crystallography Open Database"}, "ground_state": {"method": "r²SCAN+rVV10", "program": "dft", "energy_above_hull_meV_per_atom": 138, "magnetic_order": "none"}, "notes_on_the_results": {"notes": ["In 10²¹ V/m², Vzz comes out as −9.67 (asymmetry 0.02) at Pd. That isn't given as a value, since it's what is left of large parts that cancel, on which our codes have disagreed.", "By Löwdin's projections, I's p orbital along the axis of Vzz holds 1.53 electrons, and the two across it 1.94 each on average. These counts move charge from anions to cations, so they compare only between sites with like neighbours, and to about 0.03 electron. In our tests such counts followed large changes of a gradient, but not always those of about 10%.", "The remaining notes are on the crystal's structure and ground state.", "In our tests on crystals of molecules, so narrow a gap in r²SCAN+rVV10 was typically 25 to 40% narrower than HSE06's."]}, "run_times": {"this_property": ["r²SCAN+rVV10 single point with electric field gradients (54 atoms, 80 k-points): 34 s on 16 vCPUs (Intel Xeon).", "r²SCAN+rVV10 single point (54 atoms, 80 k-points): 35 s on 16 vCPUs (Intel Xeon).", "Together these used 18 vCPU-minutes."]}}